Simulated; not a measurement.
{"subject": "Diffusion of one Sb adatom on monolayer 1T-SnS₂", "series": ["Adatoms on monolayer 1T-SnS₂, in which the adatom changes", "Sb adatoms on free-standing monolayers, in which the monolayer changes"], "substrate": "The cell has Sn₁₆S₃₂ and one adatom, in 14.62 × 14.62 Å at 60°, and is 18.4 Å high. The sheet is free-standing, with no atom held, and its unstrained r²SCAN+rVV10 lattice constant is 3.655 Å. The clean slab was relaxed in each semilocal method, also from one random shake, which found nothing lower by over 0.02 eV.", "method": {"r²SCAN+rVV10": "Plane-wave PAW in the DFT code, with a cutoff of 450 eV (the middle of a smooth one), 2 × 2 k-points centred on Γ, Gaussian smearing of 0.01 eV extrapolated to zero, and a dipole correction. Spin is collinear, with a free moment. Each site and saddle is converged to 0.03 eV/Å on DFT's own forces, and each saddle's DFT curvature along its path is negative or nearly zero, unless a doubt says otherwise. Forces had an SCF tolerance of 1e-6 eV an atom, which is looser than the default. Each energy had the default, and the program's search for lower electronic states.", "rev-vdW-DF2": "Converged in the same way at its own lattice constant (+0.8%), with a cutoff of 420 eV. r²SCAN+rVV10's points didn't give its barriers, so it had a search of its own, from those paths.", "PBEsol": "Converged in the same way at its own lattice constant (-0.3%), with a cutoff of 420 eV. r²SCAN+rVV10's points didn't give its barriers, so it had a search of its own, from those paths.", "HSE06+D3(BJ)": "Single points on r²SCAN+rVV10's structures, at 420 eV, with the search for lower electronic states. D3 has its published weights, under which its coefficients can jump along a path, so the barriers are HSE06's without it. Only each route's highest saddle was repeated.", "search": "The learned potential PET-MAD-S v1.6.0 and then PET-OMat-S v1.0.0, corrected to this case's 80 r²SCAN+rVV10 points, proposed the structures. From 8 unlike places it found 3 sites and traced 5 paths between sites. Exchange with the surface's atoms isn't covered. Every energy here is DFT's, but which sites a saddle joins, and the stability of each point in other directions, rest on that corrected potential.", "left_out": "The energies have no zero-point or thermal part, and no spin–orbit coupling. The cell is neutral, and the surface has no defects but those named."}, "known_errors": ["Against 87 measured barriers on flat faces, mostly of metals, r²SCAN+rVV10's median error is 26% (0.08 eV), more often too high than too low, which misses our mark of 20%. Between cases that share an adatom or a substrate and differ by over 0.1 eV, it has the right order in 169 of 186 pairs, with a mean error of 47% of the mean difference. The measurements have errors too, and those of different laboratories sometimes differ severalfold. Only 9 of them aren't on metals (Ge(001), Si(001), TiO2(110), graphene), and there the median error is 31% (0.09 eV), or 26% in PBEsol.", "Against 26 measured adsorption energies of metal atoms, nearly all on metals, r²SCAN+rVV10's median error is 26% (0.53 eV; always guessing the measured median gives 15%), and it binds too strongly in 21. That misses our mark of 10%.", "A harder search from other starts, begun on another potential, was made for 10 random cases of this sort. It changed 1 of 8 barriers by over 0.03 eV (+0.03 eV), and 1 more had a value in only one of the searches. Rearranged structures are only met by chance, and it met one over 0.1 eV below the usual search's lowest in none of those cases. In one its lowest site was 0.4 eV (15%) higher.", "In 5 random cases on sheets, a wider cell changed barriers by a mean of 0.01 eV (2% of their mean size) and at most 0.02 eV, and adsorption energies by a mean of 0.03 eV (1% of their mean size) and at most 0.08 eV. In 1 case the larger cell gave no barrier."], "meanings": "An adsorption energy is from the clean slab and the free atom, and is negative where the atom binds. A barrier for hopping is the highest saddle on the lowest route that was found from the adatom's lowest site to a copy of it, less that site's energy. A structure counts as rearranged, and not as a site, if an atom of the slab has left its place, or if the adatom lies over 2 Å below where it would touch the slab from above (by covalent radii).", "doubts": ["Some of these results are doubtful; see the notes after them."], "energies_eV": {"barrier for hopping, in the easiest direction": {"r²SCAN+rVV10": 0.202, "rev-vdW-DF2": 0.2, "PBEsol": 0.276, "HSE06": 0.139}, "adsorption energy": {"r²SCAN+rVV10": -0.796, "rev-vdW-DF2": -1.519, "PBEsol": -1.552, "HSE06+D3(BJ)": -0.844}}, "agreement_between_methods": ["The barrier for hopping spans 0.137 eV among these 4 methods, or 67% of their mean size.", "The adsorption energy spans 0.756 eV among these 4 methods, or 64% of their mean size.", "They agree on the sign of each energy that more than one of them gives."], "rates_per_second": {"about": "At 25, 100, 250 and 400 °C, for crossing one copy of that saddle from the site that its barrier counts from, by transition-state theory with no tunnelling or recrossing. Every method takes r²SCAN+rVV10's prefactors, which treat the adatom alone, on a held slab, as a quantum harmonic oscillator. The prefactors haven't been checked against measurements, and an error of 0.1 eV in a barrier changes a rate 49-fold at 25 °C and 5.6-fold at 400 °C.", "hopping, in the easiest direction": {"prefactor": "9.5e12, 9.5e12, 9.4e12, 9.4e12 (from vibrations of 1.5, 3.5 and 4.5 THz at the site, and 0.6 and 4.5 THz across the saddle)", "note": "The barrier is under 3 kT from 400 °C in HSE06. The motion is then no longer by separate hops, and the rate is only a scale.", "r²SCAN+rVV10": "3.7e9, 1.8e10, 1.1e11, 2.9e11", "rev-vdW-DF2": "4.0e9, 1.9e10, 1.1e11, 3.0e11", "PBEsol": "2.1e8, 1.8e9, 2.1e10, 8.1e10", "HSE06": "4.3e10, 1.3e11, 4.3e11, 8.6e11", "fastest_over_slowest": "2.1e2, 71, 21, 11"}}, "routes_in_r²SCAN+rVV10": {"barrier for hopping, in the easiest direction": "Routes of this height span the whole plane. On the corrected potential one of them has 3 moves, of 1.5, 1.0 and 1.5 Å, and advances by (1.8, -3.2) Å."}, "sites_and_saddles_in_r²SCAN+rVV10": {"lowest site": {"place": "0.9 Å from the site above a chalcogen of the lower plane", "nearest_neighbours_A": "2 S at 2.45", "height_over_the_clean_slab's_outermost_atom_A": 1.75, "most_displaced_atom_of_the_slab": "Sn, by 0.25 Å", "adatom's_Bader_charge_e": 0.73, "adatom's_Hirshfeld_moment_muB": 0.05, "cell's_moment_muB": 0.5, "atoms_around_the_adatom_A": "Sb 0.00 0.00 0.00; S -1.78 -0.06 -1.69; S 1.78 -0.06 -1.69; S 0.00 3.12 -1.69; Sn 0.00 -1.21 -3.46; S 0.00 -3.27 -1.82; Sn 1.82 2.06 -3.17; Sn -1.82 2.06 -3.17"}, "saddle of the hop": {"energy_over_the_lowest_site_eV": 0.202, "place": "1.0 Å from a bond's middle", "nearest_neighbours_A": "1 S at 2.38", "height_over_the_clean_slab's_outermost_atom_A": 2.13, "most_displaced_atom_of_the_slab": "Sn, by 0.12 Å", "adatom's_Bader_charge_e": 0.48, "adatom's_Hirshfeld_moment_muB": 1.12, "cell's_moment_muB": 1.0, "highest_filled_and_lowest_empty_level_at_the_sampled_k_points_from_the_vacuum_eV": {"HSE06+D3(BJ)": [-4.96, -4.74]}, "adatom's_rough_share_of_the_motion_along_the_path": 0.94, "atoms_around_the_adatom_A": "Sb 0.00 0.00 0.00; S -0.04 0.98 -2.17; S 1.79 -2.12 -2.13; S -1.88 -2.13 -2.13; Sn 1.84 -0.06 -3.69; Sn -1.93 -0.06 -3.68"}, "other site 1": {"energy_over_the_lowest_site_eV": 0.187, "place": "0.5 Å from a bond's middle", "nearest_neighbours_A": "1 S at 2.38", "height_over_the_clean_slab's_outermost_atom_A": 2.27, "most_displaced_atom_of_the_slab": "Sn, by 0.14 Å", "adatom's_Bader_charge_e": 0.47, "adatom's_Hirshfeld_moment_muB": 1.3, "cell's_moment_muB": 1.0, "atoms_around_the_adatom_A": "Sb 0.00 0.00 0.00; S -0.39 0.36 -2.32; S 1.44 -2.78 -2.29; S 3.24 0.35 -2.29; Sn 1.50 -0.73 -3.85; S -2.22 -2.81 -2.26"}, "other site 2": {"energy_over_the_lowest_site_eV": 0.328, "place": "the site above Sn", "nearest_neighbours_A": "1 S at 2.48, 2 S at 2.49", "height_over_the_clean_slab's_outermost_atom_A": 1.3, "most_displaced_atom_of_the_slab": "Sn, by 0.63 Å", "adatom's_Bader_charge_e": 1.2, "adatom's_Hirshfeld_moment_muB": 0.0, "atoms_around_the_adatom_A": "Sb 0.00 0.00 0.00; S 1.90 1.09 -1.18; S -1.90 1.09 -1.18; S 0.00 -2.19 -1.18; Sn 0.00 0.00 -3.40; S 3.66 -2.12 -1.29; S 0.00 4.23 -1.29; S -3.66 -2.11 -1.29"}}, "in_the_other_searches": {"rev-vdW-DF2": {"lowest site": {"place": "0.9 Å from the site above a chalcogen of the lower plane", "nearest_neighbours_A": "2 S at 2.45", "size_of_the_adatom's_moment_muB": 0.0}, "saddle of the easiest hop": {"place": "0.3 Å from the site above Sn", "nearest_neighbours_A": "2 S at 2.45, 1 S at 2.86", "size_of_the_adatom's_moment_muB": 0.16}}, "PBEsol": {"lowest site": {"place": "0.9 Å from the site above a chalcogen of the lower plane", "nearest_neighbours_A": "2 S at 2.43", "size_of_the_adatom's_moment_muB": 0.0}, "saddle of the easiest hop": {"place": "0.3 Å from the site above Sn", "nearest_neighbours_A": "2 S at 2.43, 1 S at 2.74", "size_of_the_adatom's_moment_muB": 0.12}}}, "clean_surface": {"band_edges_on_a_Γ_centred_3x3_mesh_from_the_vacuum_eV": {"r²SCAN+rVV10": [-7.12, -5.16], "HSE06+D3(BJ)": [-7.41, -4.94]}, "the_same_at_the_k_points_of_the_adatom's_runs,_which_can_miss_the_edges": {"r²SCAN+rVV10": [-7.12, -5.16], "HSE06+D3(BJ)": [-7.41, -4.94]}}, "free_atom": {"moment_muB": {"r²SCAN+rVV10": 3.0, "rev-vdW-DF2": 3.0, "PBEsol": 3.0, "HSE06+D3(BJ)": 3.0}}, "notes_on_the_results": {"doubts": ["In r²SCAN+rVV10 the lowest site, other site 1 and other site 2 have partly filled or nearly touching levels, so the energy and moment there may depend on the cell and the k-mesh, and no polaron was sought.", "For the lowest site, the program warned in HSE06+D3(BJ) of changed filling."]}, "run_times": ["r²SCAN+rVV10 scan of a sheet's lattice constant in the DFT code (3 atoms): 14 s on 8 vCPUs (AMD EPYC).", "r²SCAN+rVV10 relaxation of a clean slab (48 atoms): 58 s on 16 vCPUs (AMD EPYC).", "search for sites and paths on the learned potential PET-MAD-S v1.6.0 (49 atoms): 68 s on 8 vCPUs (Intel Xeon).", "r²SCAN+rVV10 single points that steer the search in the DFT code, 8 runs (49 atoms): 10 to 23 s each on one H100.", "search for sites and paths on the learned potential PET-OMat-S v1.0.0, corrected to the DFT points so far, 16 runs (49 atoms): 66 to 259 s each on 8 vCPUs (AMD EPYC, Intel Xeon).", "r²SCAN+rVV10 points that settle a minimum, and its search for lower states, in the DFT code, 3 runs (49 atoms): 30 to 63 s each on one H100.", "r²SCAN+rVV10 points that settle a saddle, and its search for lower states, in the DFT code, 7 runs (49 atoms): 35 to 160 s each on one H100.", "r²SCAN+rVV10 single point of a clean slab, with the search for lower states, in the DFT code (48 atoms): 44 s on 16 vCPUs (AMD EPYC).", "r²SCAN+rVV10 states of a free atom in the DFT code (1 atoms): 40 s on 8 vCPUs (AMD EPYC).", "r²SCAN+rVV10 single point of a clean slab, for its band edges, in the DFT code (48 atoms): 8 s on one H200.", "r²SCAN+rVV10 single points for the adatom's vibrations in the DFT code, 2 runs (49 atoms): 20 to 25 s each on one H100.", "rev-vdW-DF2 scan of a sheet's lattice constant in the DFT code (3 atoms): 21 s on 8 vCPUs (AMD EPYC).", "rev-vdW-DF2 relaxation of a clean slab, 2 runs (48 atoms): 14 to 67 s each on 16 vCPUs (AMD EPYC).", "rev-vdW-DF2 single point of a clean slab, with the search for lower states, in the DFT code (48 atoms): 38 s on 16 vCPUs (AMD EPYC).", "rev-vdW-DF2 states of a free atom in the DFT code (1 atoms): 35 s on 8 vCPUs (Intel Xeon).", "rev-vdW-DF2 points that settle a minimum, and its search for lower states, in the DFT code, 3 runs (49 atoms): 26 to 58 s each on one H100.", "rev-vdW-DF2 points that settle a saddle, and its search for lower states, in the DFT code, 6 runs (49 atoms): 28 to 86 s each on one H100.", "rev-vdW-DF2 single points that steer the search in the DFT code, 2 runs (49 atoms): 12 to 15 s each on one H100.", "PBEsol scan of a sheet's lattice constant in the DFT code (3 atoms): 15 s on 8 vCPUs (AMD EPYC).", "PBEsol relaxation of a clean slab, 2 runs (48 atoms): 8 to 37 s each on 16 vCPUs (AMD EPYC).", "PBEsol single point of a clean slab, with the search for lower states, in the DFT code (48 atoms): 32 s on 16 vCPUs (AMD EPYC).", "PBEsol states of a free atom in the DFT code (1 atoms): 12 s on 8 vCPUs (AMD EPYC).", "PBEsol points that settle a minimum, and its search for lower states, in the DFT code, 3 runs (49 atoms): 26 to 46 s each on one H100.", "PBEsol points that settle a saddle, and its search for lower states, in the DFT code, 4 runs (49 atoms): 28 to 95 s each on one H100.", "PBEsol single points that steer the search in the DFT code, 4 runs (49 atoms): 10 to 15 s each on one H100.", "HSE06+D3(BJ) single point of a clean slab, with the search for lower states, in the DFT code (48 atoms): 22 s on one H200.", "HSE06+D3(BJ) states of a free atom in the DFT code (1 atoms): 36 s on 8 vCPUs (Intel Xeon).", "HSE06+D3(BJ) single point of a clean slab, for its band edges, in the DFT code (48 atoms): 8 s on one H200.", "HSE06+D3(BJ) single points, with the search for lower states, in the DFT code (49 atoms): 51 s on one H100."]}